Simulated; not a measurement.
{"material": "amorphous Fe₇₉B₈P₇Co₆", "nominal_atomic_percent": {"B": 8.0, "Co": 6.0, "Fe": 79.0, "P": 7.0}, "how_its_cells_were_made": "The learned potential PET-OMat-S 1.0 cooled 4 melts of about 100 atoms (starting temperature 2400 to 2600 K) at 65 to 71 K/ps, with its pressure corrected to DFT's, to 45% of their starting temperature, and then to 300 K in a few ps. VASP, in r²SCAN at one k-point, with collinear spin from a ferromagnetic start, then relaxed each glass's atoms and volume at 0 K. So fast a quench leaves more disorder than a real glass has, and the composition may really crystallise or unmix.", "cell": "Number 1 of 4. One cell's values scatter about the glass's.", "atoms_in_the_cell": {"B": 7, "Co": 6, "Fe": 77, "P": 7}, "structure": {"method": "A learned potential's quench, relaxed in r²SCAN by VASP.", "cubic_cell_side_angstrom": 10.354, "positions_angstrom": {"B": [[2.99, 8.76, 0.64], [7.38, 4.16, 7.6], [4.54, 8.51, 8.18], [2.41, 5.13, 4.93], [4.68, 8.82, 3.86], [7.62, 7.1, 10.26], [9.87, 4.86, 2.92]], "Co": [[8.54, 3.7, 9.26], [8.0, 1.02, 5.84], [5.22, 1.73, 8.85], [9.43, 5.53, 4.95], [9.31, 7.83, 0.69], [5.42, 3.95, 7.05]], "Fe": [[4.55, 9.92, 10.05], [3.65, 9.91, 2.3], [1.77, 5.69, 8.95], [8.5, 0.95, 1.77], [3.46, 3.22, 4.87], [4.05, 0.1, 7.34], [1.56, 3.9, 2.99], [6.55, 7.77, 6.91], [9.87, 2.24, 6.78], [5.48, 1.76, 5.92], [1.17, 7.8, 10.22], [3.66, 7.3, 9.8], [9.9, 9.99, 10.23], [9.33, 3.0, 3.79], [2.45, 9.31, 8.87], [7.35, 9.46, 0.45], [7.01, 7.33, 1.92], [7.82, 1.47, 9.89], [2.2, 1.46, 6.28], [1.81, 0.12, 0.74], [4.26, 3.62, 1.83], [1.07, 6.11, 3.75], [6.93, 3.33, 1.75], [0.45, 1.5, 2.14], [2.68, 1.75, 2.86], [8.91, 0.31, 8.07], [6.28, 3.7, 9.63], [3.85, 0.19, 4.75], [2.87, 5.56, 1.0], [3.81, 4.25, 9.35], [2.78, 4.62, 6.94], [4.89, 6.16, 8.01], [7.22, 2.16, 7.7], [0.1, 8.19, 4.72], [6.01, 9.76, 2.57], [10.32, 1.95, 9.91], [1.93, 3.13, 0.62], [0.85, 3.92, 5.53], [7.76, 3.43, 5.62], [0.35, 8.45, 7.75], [8.28, 8.42, 8.69], [4.97, 1.76, 3.25], [8.17, 9.17, 3.14], [1.6, 10.05, 3.78], [9.37, 6.9, 2.78], [4.51, 7.65, 1.85], [9.48, 0.45, 4.07], [10.34, 9.32, 2.17], [5.68, 3.99, 4.31], [6.94, 5.59, 6.02], [8.98, 6.96, 6.84], [9.39, 4.62, 7.22], [5.96, 1.32, 0.97], [5.67, 7.02, 4.08], [2.84, 7.37, 7.4], [7.9, 7.41, 4.65], [9.55, 3.39, 1.43], [4.5, 8.42, 6.01], [7.24, 1.7, 3.71], [4.31, 5.85, 5.63], [6.3, 9.78, 5.04], [2.71, 1.46, 9.14], [8.27, 5.33, 0.75], [1.02, 6.29, 6.31], [5.99, 8.01, 9.5], [3.57, 5.61, 3.32], [0.22, 0.02, 6.11], [5.64, 5.81, 0.2], [7.75, 5.02, 3.4], [8.49, 9.17, 6.17], [2.94, 7.81, 4.27], [0.49, 5.68, 1.2], [6.39, 10.02, 7.89], [1.91, 7.79, 2.14], [9.66, 6.35, 9.17], [1.36, 3.2, 8.16], [7.29, 5.95, 8.56]], "P": [[0.83, 0.63, 8.26], [5.68, 5.42, 2.4], [3.74, 1.6, 0.78], [0.93, 1.92, 4.45], [0.18, 4.28, 9.83], [3.71, 2.59, 7.45], [2.19, 9.2, 6.02]]}}, "density": {"method": "The volume that VASP's r²SCAN gave after the learned potential's quench.", "known_error": "Against 31 measured amorphous metals it was 3% high on average, and its root-mean-square error in a change was 9%.", "g_per_cm3": 7.4}}